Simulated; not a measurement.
{"formula": "Sc3Zr2", "space_group": "R-3m", "property": "Bader charges", "method": {"name": "r²SCAN, with Bader's analysis of the density", "program": "our DFT code", "known_error": "In our tests on over 100 crystals, our DFT code's and VASP's mean charges of an element differed by 0.01 e in the median, and by about 0.3 e at most, in perchlorates, where our DFT code's match a calculation with all the electrons."}, "notes": ["Sites are numbered by element in the order of the structure's list, and are given only where an element's atoms differ by 0.05 e or more.", "A Bader charge is not an oxidation state: in a salt it's usually smaller, and in an alloy it also counts how the atoms share the space.", "Our own script averages the atoms' charges, and gives any maximum of the density on a bond between two like atoms of a non-metal or metalloid to those atoms.", "Electrons between the atoms, as in an electride, count as an atom's unless the density has a maximum there."], "caution": "The crystal's structure or ground state is in some doubt; see the notes after the results.", "values": {"mean_charges_e": {"Sc": 0.69, "Zr": -1.03}, "charges_of_unlike_sites_e": {"Sc1": 0.91, "Sc2": 0.57}, "mean_basin_volumes_Å3": {"Sc": 18.7, "Zr": 32.2}}, "structure": {"cell": {"a": 3.234, "c": 39.946}, "sites": [["Sc", "3a", 0, 0, 0], ["Sc", "6c", 0, 0, 0.2025], ["Zr", "6c", 0, 0, 0.4002]], "relaxed_in": "r²SCAN", "starting_structure": "a calculated one from the Alexandria database"}, "ground_state": {"method": "r²SCAN", "program": "our DFT code", "energy_above_hull_meV_per_atom": 78, "magnetic_order": "antiferromagnetic"}, "notes_on_the_results": {"notes": ["The remaining notes are on the crystal's structure and ground state.", "Another structure of this formula, one built by analogy with a form of Sc₃Hf₂, in space group C2/c, lies 59 meV per atom below the crystal.", "DFT often gives a metal weak moments that the real one lacks, so this one's may not be real."]}, "run_times": {"this_property": ["Our DFT code, r²SCAN single point with Bader charges, 2 runs (10 atoms, 512 k-points, spin-polarised): 66 s to 2.4 min each on 16 vCPUs (Intel Xeon)."]}}